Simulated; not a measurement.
{"formula": "InAl2P3", "space_group": "Cc", "property": "point defect", "of": {"defect": "interstitial P"}, "method": {"name": "r²SCAN supercell at one k-point, searched from several starting structures in PBEsol, corrected for its size, and set against HSE06's band edges", "program": "VASP 6.6.1, with our DFT code for the band edges and the permittivity, and pydefect 0.10.1 for the correction", "known_error": "This sort of defect wasn't checked systematically, but donors' levels deeper than 0.1 eV were 0.4 eV from measured ones on average, and anion vacancies' 0.6 eV; formation energies were 0.5 eV off for Schottky and Frenkel pairs, nearly all in halides, and a like calculation of neutral oxygen vacancies was 0.8 eV off."}, "notes": ["Charges from +3 to −3 were calculated, in a supercell of 48 atoms whose images lie 10.5 Å apart. There, at one mean-value k-point, away from Γ, VASP relaxed 23 defect structures with PBEsol, and then, with r²SCAN, the best at each charge that the defect held. A relaxation stops, often at its first step in the second functional, once it is predicted to gain under 4 meV more in the first or 8 meV in the second, and that gain is counted. One that runs out of steps may have up to 50 meV left. The size correction (after Kumagai and Oba) uses a static permittivity of 10.4 to 10.5 by axis.", "The remaining notes are on the crystal's structure and ground state.", "The gap in r²SCAN is typically 20 to 30% too narrow, by our tests."], "caution": "Some of these results are doubtful; see the notes after them.", "values": {"host_band_gap_eV": 2.32, "stable_charges": [3, 1, 0, -1], "further_charges_may_be_stable": true, "transition_levels": [{"charges": "+3/+1", "above_valence_band_eV": 0.04, "below_conduction_band_eV": 2.28}, {"charges": "+1/0", "above_valence_band_eV": 1.09, "below_conduction_band_eV": 1.23}, {"charges": "0/-1", "above_valence_band_eV": 1.29, "below_conduction_band_eV": 1.03}], "formation_energy_with_fermi_level_at_valence_band_top_eV": {"+3": 2.13, "+2": 2.33, "+1": 2.21, "0": 3.31, "-1": 4.6, "-2": 7.65}, "formation_energy_with_fermi_level_in_mid_gap_eV": 3.31, "growth_for_these_energies": {"favours_the_defect": "most", "chemical_potentials_from_elements_at_0_K_eV": {"P": 0.0}, "in_equilibrium_with": ["elemental P"]}, "opposite_growth": {"chemical_potentials_from_elements_at_0_K_eV": {"P": -0.76}, "in_equilibrium_with": ["elemental In", "solid InP from the Materials Project"], "adds_to_formation_energy_eV": 0.76}, "unpaired_electrons": {"+3": 0, "+1": 0, "0": 1, "-1": 0}, "capture_of_a_carrier": {"charge_before": 1, "captures": "electron", "zero_phonon_line_eV": 1.23, "relaxation_energy_eV": 0.86, "mean_phonon_energy_meV": null, "huang_rhys_factor": null, "classical_barrier_to_nonradiative_capture_eV": null, "emission_peak_if_radiative_eV": null, "emission_width_at_300_K_eV": null}}, "structure": {"cell": {"a": 6.87, "b": 11.917, "c": 6.865, "beta": 109.34}, "sites": [["In", "4a", 0, 0.0863, 0], ["Al", "4a", 0.0002, 0.4172, 1], ["Al", "4a", 0.0007, 0.2535, 0.5006], ["P", "4a", 0.1067, 0.4179, 0.3672], ["P", "4a", 0.1331, 0.2609, 0.869], ["P", "4a", 0.137, 0.093, 0.3906]], "relaxed_in": "r²SCAN", "starting_structure": "a calculated one from the Alexandria database"}, "ground_state": {"method": "r²SCAN", "program": "our DFT code", "energy_above_hull_meV_per_atom": 3, "magnetic_order": "none"}, "notes_on_the_results": {"notes": ["Aligned by the mean electrostatic potential, HSE06's valence-band top lies 0.29 eV below r²SCAN's, and its conduction-band bottom 0.06 eV above r²SCAN's, whose gap is 1.96 eV with the supercell's settings. Unless it is said below, a deep level stays put while those edges move, so its depth changes by that edge's shift.", "The level (+3/+1) takes more than one electron at once (negative U), and there the charge +2 lies 0.16 eV higher.", "At a charge of −1, it has 1 P at 2.17 Å, 2 Al at 2.31 to 2.38 Å and 1 In at 2.45 Å, and one P atom has moved 1.1 Å away from it. At a charge of 0, with one unpaired electron and 66% of the atoms' spin on two P, it has 1 P at 2.11 Å, 2 Al at 2.37 to 2.45 Å and 1 In at 2.49 Å, and one P atom has moved 1.2 Å away from it. At a charge of +1, it has 2 P at 2.20 to 2.25 Å and 1 Al at 2.23 Å, and one Al atom has moved 0.9 Å away from it. At a charge of +3, it has 4 P at 2.29 to 2.43 Å.", "These energies put the crystal 3 meV per atom above its competing phases of other formulas, which is within the functional's error, so it is taken as level with them, which narrows the chemical potentials' range or fixes them.", "At a charge of +1 the defect can capture an electron from the conduction-band bottom, which frees 1.23 eV. The atoms then rearrange, by 35.3 amu^½ Å in mass-weighted distance, and give 0.86 eV to phonons, so the emission peaks at 0.37 eV. Of that relaxation, 0.05 eV is the correction for the cell's size, mostly for the ions' polarisation beyond it. The motion and its forces are only those within the cell. An atom moves by 1.5 Å or more, so that distance is too long if a like site lies nearer. By the forces that set off that motion, the phonons' mean energy is 14 meV, and so the Huang–Rhys factor is 59. That makes the band 0.26 eV wide at half its height in the cold, and 0.50 eV at 300 K. The two states' parabolas cross 0.04 eV up, which is the classical barrier to capture without light. Any error in HSE06's gap passes into these energies. One pair of parabolas doesn't describe so long a move, so the phonons' energy, the Huang–Rhys factor and the barrier can't be trusted. By these energies so much of what the capture frees goes to phonons that it would hardly give light, so its peak and width are only for information. In our tests in GaN, this method's emission peaks were 0.15 to 0.9 eV too low.", "That near the valence-band top, and at so high a charge, (+3/+1) may not lie in the gap at all, given the error of the correction for the cell's size. The search stops at a charge of +3, though the defect has more electrons to lose. So a level may be missing, and the formation energy too high where the Fermi level is low.", "With the Fermi level at the valence-band top, the formation energy is 11.24 eV at a charge of −3. By these runs that charge is never stable, and in a larger cell the defect may not keep it.", "At a charge of −2, where it isn't stable, the last carriers may be the band's own, which only so small a cell holds near the defect. The size correction reaches 2.0 eV, so the energy at a charge of +3 is less sure. The level (+3/+1) lies inside r²SCAN's own valence band, and would leave the gap if it moved with that edge to HSE06's. The charge 0 is stable by only 0.10 eV, which is within this method's error, so it may not be stable at all. Each charge's spin was chosen at a k-point that splits degenerate levels, and in PBEsol unless another came close there, so a higher one may be the true one. Only its likeliest places were calculated, so a lower one may have been missed. Only the nearest neighbours are listed, so longer bonds may be left out."]}, "run_times": {"this_property": ["Our DFT code, r²SCAN single point (12 atoms, 36 k-points): 9 s on 4 vCPUs (Intel Xeon 6975P-C).", "Our DFT code, HSE06 single point (12 atoms, 36 k-points): 42 s on 16 vCPUs (AMD EPYC).", "Our DFT code, r²SCAN single point with band energies (12 atoms, 80 k-points, bands at 4 k-points): 13 s on 4 vCPUs (Intel Xeon Platinum 8375C).", "Our DFT code, r²SCAN DFPT Γ-point phonons, permittivity and Born charges with their ground state (12 atoms, 4×4×4 k-mesh, 6×6×6 k-mesh for the density and further k-points of its own for the field's response): 7 s on one H100 GPU.", "pydefect, finite-size charge corrections, 31 runs: 2 to 4 s each on 4 vCPUs, summing to 69 s.", "Its runs, timed or not, include those on the perfect crystal, and any on an element, but not those behind its hull of competing phases."]}}